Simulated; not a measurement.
{"title": "Selective deposition: binding and first reactions of Mo(CO)₆ [hexacarbonylmolybdenum] on β-Si₃N₄(0001) with 6.0 OH and 6.0 NH per nm²", "notation": "A star marks what is bound to the surface. CO is carbonyl.", "series": [{"series": "Selective deposition: Mo(CO)₆ [hexacarbonylmolybdenum] on each surface", "what_changes": "the surface"}, {"series": "Selective deposition: each precursor on β-Si₃N₄(0001) with 6.0 OH and 6.0 NH per nm²", "what_changes": "the precursor"}], "method": {"slab": "The slab was cut from the bulk crystal, with five atomic planes. Its lowest layers are held at the bulk's places, and their cut bonds are capped with H. Its top was annealed with the learned potential PET-MAD-S 1.6, and r²SCAN+rVV10 then chose among several forms. For this record DFT relaxed all but the 60 held atoms of the slab's 150 (Si₄₅N₆₀H₃₆O₉), in a periodic cell of 13.16 by 13.16 Å at 120° (1.50 nm²) that is 30 Å high.", "dft": "Plane-wave PAW DFT in our DFT code, with a cutoff of 540 eV (around which the plane waves fade out), the Γ point alone, Gaussian smearing of 0.01 eV and a dipole correction. Each gas is one molecule in a box, at the same cutoff. Structures were converged on r²SCAN+rVV10's own forces, to 0.03 eV/Å unless a doubt says otherwise, by our optimiser, in which a learned potential only chooses the next point. Each energy is then a single point with a search for lower electronic states, magnetic ones included. The values in HSE06-D3(BJ), optB88-vdW, rev-vdW-DF2 and ωB97M-V are such single points on r²SCAN+rVV10's structures, and not those methods' own minima or saddles. VASP 6.6.1 repeated r²SCAN+rVV10's single points, with its own PAW datasets and a cutoff of 600 eV.", "search_for_poses": "Poses of the whole molecule were proposed by the learned potential PET-MAD-S 1.6.0 and another learned potential, from 240 starts and by brief heating. DFT relaxed 6 of the lowest. The bound state is the lowest that stayed whole, of those and of the reactions' own starts, and a lower one may exist.", "search_for_reactions": "The sorts of reaction were chosen by rule, from the molecule's groups and the face's sites. Each was searched with the potential PET-MAD (PET-MAD-S 1.6, learned from r²SCAN without spin), with D3(BJ) added, from many docked starts at a few sites of each kind and from the lowest poses, by climbing from half-made bonds and by driving them. A second search with a learned potential proposed further paths. DFT followed the likeliest paths of the likeliest sorts, going by their tops and by how firmly their products are held. A product is its own path's, and a lower one may lie at another site. A saddle has a negative curvature in DFT, and was followed down on both sides. No barrier was searched for between the gas, the bound state and a path's own start. A lower path, or another reaction altogether, may exist.", "warnings": "The optimiser's points go through the program's interface for dynamics, which can warn of a trajectory's energy whenever the search jumps to an unrelated structure. A real change of electronic state at a given structure shows against its single point, and is then listed as a doubt.", "states": "All of these are r²SCAN+rVV10's, unless a key names another method. An atom's number is its place in the cell, and a bonded neighbour is any atom within about 1.3 times the sum of the covalent radii, which at a saddle can be a mere contact. Energies count from the surface before the step, with any arriving gas far away. An imaginary wavenumber is from DFT's curvature along a direction that the optimiser's model gave, so its size is a lower limit. A slab's gap and edges are those of the whole thin slab at its k-points, surface states and underside included, so they aren't the material's own. Where a molecule has no bound empty level, its LUMO is a state of its box. The dipole is the whole cell's, and is positive where its positive end is on top. Lists of vibrations hold the other atoms still, and so can give a smaller imaginary one. Positions are those of the molecule and the atoms that hold it, with the vacuum along +z."}, "known_errors": ["This method's transition states missed our check against measurements: r²SCAN+rVV10 put 18 of 19, mostly of small molecules on silicon and metals, lower against the gas than experiments do, and was off by 0.38 eV on average (76% of their mean size, or 3.7 decades in a rate at 250 °C), and rev-vdW-DF2 by 0.30 eV (59%). A second check judged r²SCAN+rVV10's mean errors by pass marks that we fixed beforehand. Its measurements are mostly of small molecules, and its desorptions mostly of weakly bound ones, near 200 K. The 55 free-energy barriers to desorption from metals were 22% off, mostly too high, which passes, but is no better than guessing one value for all (rev-vdW-DF2 was 30% off, mostly too low, and misses). Without Au and Ag r²SCAN+rVV10's error is 32%, which would miss. The 31 on bare oxides and graphite were 18% off, which passes (rev-vdW-DF2 was 29% off, and misses). The 20 prefactors of desorption were 1.5 decades off, mostly too high, which only just passes, but is no better than guessing one value for all. The 16 free-energy barriers to a first reaction on metals were 26% off, mostly too low, which misses (rev-vdW-DF2 was 26% off, mostly too low, and misses). The 14 free-energy barriers to a layer's decomposition on metals were 51% off, mostly too high, which misses, and is no better than guessing one value for all (rev-vdW-DF2 was 50% off, and misses). The worst was four times too high, in a perfect layer that left its fragments no free site, and 3 more layers gave no value. The 10 chances that a precursor reacts at a collision were 4.2 decades off, too high in 8, which misses, and is no better than guessing one value for all (rev-vdW-DF2 was 4.0 decades off, too high in 8, and misses). About half of those references are our estimates from the dose that saturates a face, whereas the calculation is for its best site. The 12 chances that H₂ or CH₄ reacts at a collision with a metal were 1.6 decades off, too high in 12, which passes (rev-vdW-DF2 was 1.0 decades off, too high in 10, and passes). The 43 full layers' densities were 27% off, which misses. On metals the outcome was right for 42 of 43 molecules that react on heating, and 18 of 27 that leave whole, which misses. Another 5 of its slowest cases hadn't ended. No rate was checked for a precursor of Mo, Ru or Hf, on a native oxide, or for any precursor on a layer.", "In r²SCAN+rVV10, 39 bound states moved by 0.02 eV on average (1% of the binding), and by 0.2 eV at most. The tops of 34 fastest reactions moved by 0.11 eV (11% of the barrier): four were lower by 0.1 to 0.5 eV, and three were higher, the worst by 0.8 and 1.2 eV. Once a slower reaction's top fell by 0.5 eV, which made it the fastest. Both searches share their potentials and their rules for sites, so they can miss the same path.", "Outside the rates, energies are electronic ones, extrapolated to no smearing, with no zero-point, thermal or entropy terms and no spin–orbit coupling. They hold for this slab and coverage, and the slab's size wasn't varied for this case.", "The face is one ideal slab, without steps, defects or impurities other than any that its description names, and it carries one such molecule in each cell.", "These are calculated steps on ideal slabs, and no forecast of whether or where a film grows, even where the methods agree. A rule that we built on such steps called 22 of 50 published cases of selective deposition rightly (44%), where always saying “no selectivity” gets 25.", "The hydroxylated Si₃N₄ slab isn't in its lowest form. The values here count from the slab as it was prepared, unless they say otherwise."], "binding": {"value": {"quantity": "adsorption energy, which is negative where it binds. With its sign turned it's the barrier to desorption, if none lies in the way of adsorption", "eV": {"r²SCAN+rVV10": -0.65, "HSE06-D3(BJ)": -0.66, "optB88-vdW": -0.69, "rev-vdW-DF2": -0.49, "ωB97M-V": -0.69, "r²SCAN+rVV10 in VASP": -0.66}, "agreement": "The slab's 5 methods with dispersion agree on the sign, and span 0.20 eV, or 31% of r²SCAN+rVV10's value."}, "relaxed_poses_above_the_lowest_in_r²SCAN+rVV10_eV": "0.00, 0.00, 0.00, 0.08, 0.18, 0.19. These are the relaxations' own energies, before any search for a lower magnetic state.", "held_by": "no bond or hydrogen bond, going by distances", "shortest_distances_Å": {"its O to the face's H": 2.43}, "states": {"the surface alone": {"bonded_neighbours_Å": {"H137": "O134 0.97", "H149": "O146 0.97"}, "bader_charges_e": {"H137": 0.61, "H149": 0.61}, "gap_eV": {"r²SCAN+rVV10": 4.69, "HSE06-D3(BJ)": 5.07}, "band_edges_from_the_vacuum_eV": {"r²SCAN+rVV10": {"highest_filled": -6.61, "lowest_empty": -1.92}, "HSE06-D3(BJ)": {"highest_filled": -7.25, "lowest_empty": -2.17}}, "dipole_e_Å": -1.2}, "the free molecule": {"bonded_neighbours_Å": {"Mo151": "C160 2.05, C152 2.05, C158 2.05, C156 2.05, C154 2.05, C162 2.05", "O159": "C158 1.14", "O163": "C162 1.14"}, "bader_charges_e": {"Mo151": 1.45, "O159": -1.18, "O163": -1.18}, "homo_lumo_gap_eV": {"r²SCAN+rVV10": 3.91, "HSE06-D3(BJ)": 4.64}}, "the bound molecule": {"bonded_neighbours_Å": {"H137": "O134 0.97", "H149": "O146 0.97", "Mo151": "C160 2.05, C158 2.05, C162 2.05, C152 2.06, C154 2.06, C156 2.06", "O159": "C158 1.14", "O163": "C162 1.14"}, "bader_charges_e": {"H137": 0.62, "H149": 0.62, "Mo151": 1.46, "O159": -1.2, "O163": -1.2, "sum over the atoms from the gas": -0.01}, "gap_eV": {"r²SCAN+rVV10": 3.68, "HSE06-D3(BJ)": 4.58}, "dipole_e_Å": -1.06}}, "vibrations": {"method": "r²SCAN+rVV10, harmonic, with imaginary wavenumbers written as negative", "moving_atoms": "C6MoO6", "zero_point_energy_less_the_reactants_eV": 0.02, "wavenumbers_per_cm": [2161, 2064, 2064, 2044, 2024, 2023, 621, 618, 618, 528, 528, 527, 486, 485, 485, 424, 411, 410, 391, 390, 389, 343, 342, 342, 114, 104, 104, 96, 96, 78, 75, 67, 66, 41, 40, 38, 30, 19, 19]}, "positions_Å": "O134 2.08 9.02 14.33; H137 1.86 8.08 14.37; O146 6.77 1.28 14.33; H149 6.07 1.95 14.37; Mo151 2.20 3.80 17.87; C152 2.09 2.12 19.05; O153 2.02 1.18 19.70; C154 3.71 4.53 19.06; O155 4.54 4.94 19.72; C156 0.81 4.73 19.06; O157 0.04 5.25 19.72; C158 3.61 2.85 16.71; O159 4.41 2.31 16.11; C160 0.68 3.05 16.71; O161 -0.19 2.63 16.11; C162 2.31 5.49 16.72; O163 2.38 6.46 16.11"}, "reactions": [{"sort": "loss of its CO to the gas", "equation": "Mo(CO)₆ → Mo(CO)₅* + CO", "reacting_bonds": {"where_the_path's_search_began": "at an OH bonded to one Si", "bonds_to_form": ["Mo151–O145"], "bonds_to_break": ["Mo151–C152"]}, "outcome": "One saddle was found on the path.", "values": [{"quantity": "barrier, from the bound molecule to the highest saddle", "eV": {"r²SCAN+rVV10": 1.5, "HSE06-D3(BJ)": 1.49, "optB88-vdW": 1.44, "rev-vdW-DF2": 1.5, "ωB97M-V": 1.49, "r²SCAN+rVV10 in VASP": 1.5}, "agreement": "The slab's 5 methods with dispersion span 0.06 eV, or 4% of r²SCAN+rVV10's value."}, {"quantity": "energy of the highest saddle, from the reactants apart", "eV": {"r²SCAN+rVV10": 0.86, "HSE06-D3(BJ)": 0.82, "optB88-vdW": 0.75, "rev-vdW-DF2": 1.01, "ωB97M-V": 0.8, "r²SCAN+rVV10 in VASP": 0.84}, "agreement": "The slab's 5 methods with dispersion agree on the sign, and span 0.26 eV, or 30% of r²SCAN+rVV10's value."}, {"quantity": "reaction energy with all the products on the surface, from the reactants apart", "eV": {"r²SCAN+rVV10": 0.43, "HSE06-D3(BJ)": 0.38, "optB88-vdW": 0.34, "rev-vdW-DF2": 0.65, "ωB97M-V": 0.26, "r²SCAN+rVV10 in VASP": 0.41}, "agreement": "The slab's 5 methods with dispersion agree on the sign, and span 0.39 eV, or 91% of r²SCAN+rVV10's value."}, {"quantity": "reaction energy with the by-product in the gas, from the reactants apart", "eV": {"r²SCAN+rVV10": 0.58, "HSE06-D3(BJ)": 0.47, "optB88-vdW": 0.48, "rev-vdW-DF2": 0.7, "ωB97M-V": 0.41, "r²SCAN+rVV10 in VASP": 0.57}, "agreement": "The slab's 5 methods with dispersion agree on the sign, and span 0.29 eV, or 50% of r²SCAN+rVV10's value."}, {"quantity": "desorption energy of the by-product, which includes the surface's relaxation afterwards, with no barrier searched for", "eV": {"r²SCAN+rVV10": 0.15, "HSE06-D3(BJ)": 0.09, "optB88-vdW": 0.14, "rev-vdW-DF2": 0.06, "ωB97M-V": 0.15, "r²SCAN+rVV10 in VASP": 0.15}, "agreement": "The slab's 5 methods with dispersion agree on the sign, and span 0.09 eV, or 60% of r²SCAN+rVV10's value."}], "states": [{"state": "the path's start", "is": "a minimum", "energy_eV": -0.5, "lengths_Å": {"Mo151–O145": 3.79, "Mo151–C152": 2.04}, "bonded_neighbours_Å": {"O145": "H148 0.98, Si91 1.63", "Mo151": "C152 2.04, C158 2.05, C160 2.06, C156 2.06, C162 2.06, C154 2.06", "C152": "O153 1.15, Mo151 2.04"}, "bader_charges_e": {"O145": -1.47, "Mo151": 1.46, "C152": 0.92, "sum over the atoms from the gas": -0.01}, "gap_eV": {"r²SCAN+rVV10": 3.71, "HSE06-D3(BJ)": 4.57}, "dipole_e_Å": -1.08}, {"state": "the saddle", "is": "a saddle", "energy_eV": 0.86, "lengths_Å": {"Mo151–O145": 2.81, "Mo151–C152": 2.8}, "angles_deg": {"C152–Mo151–O145": 63}, "imaginary_wavenumber_per_cm": 117, "bonded_neighbours_Å": {"O145": "H148 0.98, Si91 1.65", "Mo151": "C162 1.94, C158 2.04, C160 2.05, C154 2.05, C156 2.05", "C152": "O153 1.13"}, "bader_charges_e": {"O145": -1.48, "Mo151": 1.43, "C152": 1.09}, "gap_eV": {"r²SCAN+rVV10": 2.54, "HSE06-D3(BJ)": 3.25}, "dipole_e_Å": -1.58}, {"state": "the path's end", "is": "a minimum", "energy_eV": 0.43, "lengths_Å": {"Mo151–O145": 2.39, "Mo151–C152": 3.8}, "bonded_neighbours_Å": {"O145": "H148 0.98, Si91 1.66, Mo151 2.39", "Mo151": "C162 1.95, C156 2.03, C154 2.04, C158 2.05, C160 2.06, O145 2.39", "C152": "O153 1.13"}, "bader_charges_e": {"O145": -1.48, "Mo151": 1.45, "C152": 1.18}, "gap_eV": {"r²SCAN+rVV10": 2.75, "HSE06-D3(BJ)": 3.48}, "dipole_e_Å": -1.68}, {"state": "the surface after the step", "is": "a minimum", "lengths_Å": {"Mo151–O145": 2.33}, "bonded_neighbours_Å": {"O145": "H148 0.99, Si91 1.65, Mo151 2.33", "Mo151": "C162 1.96, C156 2.01, C154 2.05, C160 2.05, C158 2.07, O145 2.33"}, "bader_charges_e": {"O145": -1.49, "Mo151": 1.45}, "gap_eV": {"r²SCAN+rVV10": 2.79, "HSE06-D3(BJ)": 3.52}, "band_edges_from_the_vacuum_eV": {"r²SCAN+rVV10": {"highest_filled": -6.28, "lowest_empty": -3.48}, "HSE06-D3(BJ)": {"highest_filled": -6.64, "lowest_empty": -3.12}}, "dipole_e_Å": -1.66}, {"state": "the leaving gas", "is": "a molecule of CO", "bonded_neighbours_Å": {"C152": "O153 1.13"}, "bader_charges_e": {"C152": 1.21}, "homo_lumo_gap_eV": {"r²SCAN+rVV10": 7.82, "HSE06-D3(BJ)": 9.19}}], "vibrations_at_its_top": {"method": "r²SCAN+rVV10, harmonic, with imaginary wavenumbers written as negative", "moving_atoms": "C6MoO6", "zero_point_energy_less_the_reactants_eV": -0.02, "wavenumbers_per_cm": [2141, 2091, 2048, 2022, 2007, 1996, 640, 611, 606, 562, 548, 544, 501, 484, 421, 410, 398, 385, 382, 375, 342, 259, 190, 118, 113, 105, 96, 94, 88, 84, 74, 66, 61, 50, 44, 37, 19, 11, -116]}, "positions_Å": {"the saddle": "Si91 1.16 5.15 13.00; O145 0.18 5.11 14.32; H148 -0.59 5.71 14.21; Mo151 0.46 4.37 17.01; C152 -2.00 3.80 15.81; O153 -2.99 3.47 16.24; C154 2.22 3.46 16.48; O155 3.27 3.00 16.40; C156 -0.23 2.49 17.45; O157 -0.52 1.43 17.76; C158 1.45 6.12 16.66; O159 2.10 7.05 16.48; C160 -1.07 5.38 17.93; O161 -1.85 5.95 18.55; C162 1.22 4.35 18.80; O163 1.66 4.33 19.86", "the surface after the step": "Si91 1.17 5.15 12.99; O145 0.15 5.18 14.29; H148 -0.63 5.75 14.08; Mo151 0.35 4.64 16.55; C154 2.25 3.87 16.49; O155 3.27 3.36 16.59; C156 -0.21 2.72 16.37; O157 -0.45 1.59 16.35; C158 1.13 6.52 16.92; O159 1.60 7.52 17.20; C160 -1.58 5.28 16.81; O161 -2.65 5.60 17.06; C162 0.42 4.32 18.48; O163 0.45 4.14 19.61"}}], "rates": {"about": "Rates are by transition-state theory, from each named method's energies on r²SCAN+rVV10's structures, with a value for each temperature. The spread is the range of the methods' logarithms. rev-vdW-DF2 and optB88-vdW are close kin, so their agreement shows little. Gases are ideal, with their translation, rigid rotation, symmetry number and spin. Calculated vibrations are r²SCAN+rVV10's harmonic ones, of the whole molecule and of the surface's light atoms that it engages. A small imaginary one counts as real, and any under 50 cm⁻¹ is raised to that. Every site is taken to cover 0.2 nm², to match the calculated one, to ignore its neighbours and to trap each molecule that strikes it while it's empty. Desorption follows from that by detailed balance. “At once” marks a constant over kT/h, about 10¹³ s⁻¹, where this theory fails and no spread is given. A reaction's rate is how fast an unreacted site is converted for good, if that were its only reaction. A product can fall back until its by-product leaves, or until a further step uses it up, which is assumed to take a second. Only the time that a site spends unreacted is counted, so a rate can exceed that step's. The rate includes the wait for a molecule, so it can't exceed the collisions, and methods that all reach that limit may still differ on the barrier. Tunnelling, other conformers and a weakly bound molecule's free gliding are left out, so the spread isn't the whole error. These are single steps on an ideal face, and not rates of growth.", "celsius": [150, 250, 350, 450], "gas_pressure_Pa": 10, "log10_collisions_with_a_site_per_second": [4.2, 4.2, 4.1, 4.1], "the_whole_molecule": {"vibrations": "calculated", "entropy_of_adsorption_J_per_mol_K_at_250_C_and_1_bar": -176, "desorption": {"log10_prefactor_per_second_at_250_C": 17.1, "arrhenius_activation_energy_eV_at_250_C": {"r²SCAN+rVV10": 0.54, "optB88-vdW": 0.58, "HSE06-D3(BJ)": 0.55, "ωB97M-V": 0.58}, "log10_rate_constant_per_second": {"r²SCAN+rVV10": [10.7, 11.9, 12.7, "at once"], "rev-vdW-DF2": [12.6, "at once", "at once", "at once"], "optB88-vdW": [10.1, 11.5, 12.4, 13.0], "HSE06-D3(BJ)": [10.5, 11.8, 12.6, "at once"], "ωB97M-V": [10.1, 11.5, 12.4, 13.0], "spread": [2.5, null, null, null]}}, "log10_share_of_sites_taken_if_it_did_not_react": {"r²SCAN+rVV10": [-6.5, -7.8, -8.6, -9.2], "rev-vdW-DF2": [-8.4, -9.3, -9.9, -10.3], "optB88-vdW": [-5.9, -7.3, -8.3, -8.9], "HSE06-D3(BJ)": [-6.3, -7.6, -8.5, -9.1], "ωB97M-V": [-5.9, -7.3, -8.3, -8.9], "spread": [2.5, 2.0, 1.6, 1.4]}}, "reactions": [{"equation": "Mo(CO)₆ → Mo(CO)₅* + CO", "vibrations": "calculated", "over_its_transition_state_from_the_bound_molecule": {"log10_prefactor_per_second_at_250_C": 13.2, "arrhenius_activation_energy_eV_at_250_C": {"r²SCAN+rVV10": 1.49, "rev-vdW-DF2": 1.49, "optB88-vdW": 1.43, "HSE06-D3(BJ)": 1.47, "ωB97M-V": 1.48}, "log10_rate_constant_per_second": {"r²SCAN+rVV10": [-4.6, -1.2, 1.1, 2.8], "rev-vdW-DF2": [-4.5, -1.1, 1.2, 2.9], "optB88-vdW": [-3.8, -0.5, 1.7, 3.3], "HSE06-D3(BJ)": [-4.3, -1.0, 1.3, 2.9], "ωB97M-V": [-4.4, -1.0, 1.3, 2.9], "spread": [0.8, 0.7, 0.6, 0.5]}}, "log10_reverse_rate_constant_per_second": {"r²SCAN+rVV10": [7.2, 8.1, 8.8, 9.3], "rev-vdW-DF2": [7.9, 8.8, 9.3, 9.7], "optB88-vdW": [7.4, 8.3, 9.0, 9.4], "HSE06-D3(BJ)": [6.9, 8.0, 8.6, 9.1], "ωB97M-V": [5.8, 7.0, 7.9, 8.5], "spread": [2.1, 1.8, 1.4, 1.2]}, "desorption_of_its_by_product": "at once", "log10_chance_that_a_colliding_molecule_reacts_before_it_leaves": {"r²SCAN+rVV10": [-15.2, -13.1, -11.6, -10.5], "rev-vdW-DF2": [-17.1, -14.6, -12.8, -11.6], "optB88-vdW": [-13.9, -12.0, -10.7, -9.7], "HSE06-D3(BJ)": [-14.8, -12.8, -11.3, -10.3], "ωB97M-V": [-14.5, -12.5, -11.1, -10.1], "spread": [3.2, 2.6, 2.1, 1.9]}, "log10_rate_per_site_per_second": {"r²SCAN+rVV10": [-11.0, -8.9, -7.5, -6.4], "rev-vdW-DF2": [-12.9, -10.4, -8.7, -7.5], "optB88-vdW": [-9.7, -7.9, -6.6, -5.6], "HSE06-D3(BJ)": [-10.6, -8.6, -7.2, -6.2], "ωB97M-V": [-10.3, -8.4, -7.0, -6.0], "spread": [3.2, 2.5, 2.1, 1.9]}}]}, "notes_on_the_results": {"doubts": ["The crystal's own narrow channels run straight through the slab, to its held back. Its lowest empty level lies at its back."]}, "run_times": ["relaxations with a learned potential, and not DFT, 2 runs (163 atoms): 4 to 95 s each on one shared H100.", "anneals by molecular dynamics, and relaxations with a learned potential, and not DFT, 2 runs (161 to 163 atoms): 46 to 59 s each on one shared H100.", "search for poses with the learned potential PET-MAD-S 1.6.0 and D3 (163 atoms): 2,183 s on 16 vCPUs (AMD EPYC).", "r²SCAN+rVV10 relaxation in our DFT code, with the learned potential PET-MAD choosing the steps, 11 runs (150 to 163 atoms): 42 to 139 s each on 16 vCPUs (AMD EPYC, Intel Xeon).", "r²SCAN+rVV10 single point in our DFT code, with a search for lower electronic states, 9 runs (150 to 163 atoms): 46 to 119 s each on 16 vCPUs (AMD EPYC).", "r²SCAN+rVV10 relaxation of a molecule in our DFT code, with the learned potential PET-MAD choosing the steps, 2 runs (2 to 13 atoms): 15 to 85 s each on 8 vCPUs (AMD EPYC).", "r²SCAN+rVV10 single point of a molecule in our DFT code, with a search for lower electronic states, 2 runs (2 to 13 atoms): 19 to 46 s each on 8 vCPUs (AMD EPYC).", "search for the step's paths with the learned potential PET-MAD and D3(BJ) (163 atoms): 4,530 s on 16 vCPUs (AMD EPYC).", "first guesses at the step's saddles with the learned potential PET-MAD and D3(BJ) (163 atoms): 676 s on 16 vCPUs (AMD EPYC).", "searches for saddles and their ends with a learned potential, and not DFT, 3 runs (163 atoms): 42 to 288 s each on one shared H100.", "checks of the proposed structures with the learned potential PET-MAD and D3(BJ) (163 atoms): 249 s on 8 vCPUs (AMD EPYC).", "r²SCAN+rVV10 search for saddles and their ends in our DFT code, with the learned potential PET-MAD choosing the steps (163 atoms): 2,689 s on 16 vCPUs (AMD EPYC).", "rev-vdW-DF2 single point of a molecule in our DFT code, with a search for lower electronic states, 2 runs (2 to 13 atoms): 13 to 25 s each on 8 vCPUs (AMD EPYC).", "optB88-vdW single point of a molecule in our DFT code, with a search for lower electronic states, 2 runs (2 to 13 atoms): 13 to 25 s each on 8 vCPUs (AMD EPYC).", "HSE06-D3(BJ) single point of a molecule in our DFT code, with a search for lower electronic states (13 atoms): 9 s on one H200.", "ωB97M-V single point of a molecule in our DFT code, with a search for lower electronic states (13 atoms): 17 s on one H200.", "HSE06-D3(BJ) single point of a molecule in our DFT code, with a search for lower electronic states (2 atoms): 14 s on 8 vCPUs (AMD EPYC).", "ωB97M-V single point of a molecule in our DFT code, with a search for lower electronic states (2 atoms): 28 s on 8 vCPUs (AMD EPYC).", "rev-vdW-DF2 single point in our DFT code, with a search for lower electronic states, 2 runs (150 to 163 atoms): 41 to 63 s each on 16 vCPUs (AMD EPYC).", "optB88-vdW single point in our DFT code, with a search for lower electronic states, 2 runs (150 to 163 atoms): 40 to 71 s each on 16 vCPUs (AMD EPYC, Intel Xeon).", "HSE06-D3(BJ) single point in our DFT code, with a search for lower electronic states, 2 runs (150 to 163 atoms): 17 to 18 s each on one H200.", "ωB97M-V single point in our DFT code, with a search for lower electronic states, 2 runs (150 to 163 atoms): 26 to 53 s each on one H200.", "rev-vdW-DF2 single points on 4 structures in our DFT code, with a search for lower electronic states (163 atoms): 191 s on 16 vCPUs (AMD EPYC).", "optB88-vdW single points on 4 structures in our DFT code, with a search for lower electronic states (163 atoms): 195 s on 16 vCPUs (AMD EPYC).", "HSE06-D3(BJ) single points on 4 structures in our DFT code, with a search for lower electronic states (163 atoms): 57 s on one H200.", "ωB97M-V single points on 4 structures in our DFT code, with a search for lower electronic states (163 atoms): 155 s on one H200.", "r²SCAN+rVV10 force constants by finite differences in our DFT code, 7 runs (150 to 163 atoms): 173 to 1,832 s each on 16 vCPUs (AMD EPYC, Intel Xeon).", "r²SCAN+rVV10 force constants by finite differences in our DFT code, 2 runs (2 to 13 atoms): 61 to 432 s each on 8 vCPUs (AMD EPYC)."]}